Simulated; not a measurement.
{"formula": "Sr2Rh3Ir2B4", "space_group": "Fmmm", "property": "relaxed structure and formation energy", "method": {"name": "r²SCAN", "program": "dft", "known_error": "On alloys and other crystals with few anions or none in our tests, it missed measured formation enthalpies by 0.05 eV per atom and volumes by 1.5% on average. Its competing phases and elements may have used any of our builds. Put on one zero, their energies agreed within 0.13 meV per atom in nine of ten, but about one magnetic run in fifty ended in another state."}, "notes": ["A learned potential took the relaxation's first steps, and DFT finished it. No distortion of lower symmetry was looked for, except any that an order of spins or orbitals brings, so the crystal may be unstable against one.", "The values with spin–orbit coupling rest on a further run, with no atom moved. All the others leave it out.", "The hull is built from a list of measured and predicted phases of these elements, in the same method. Most of those were relaxed by a learned potential and then loosely by DFT, which in a few left the potential's cell as it was.", "In our tests the cohesive energies of 22 transition metals missed by 0.4 eV per atom on average, and a compound carries its elements' errors in proportion.", "The states at the Fermi level are averaged over about 0.1 eV.", "A label such as Rh1 counts that element's sites, in the structure's order.", "Our list of phases has no other structure of this formula, so none was compared."], "values": {"formation_energy_eV_per_atom": -0.663, "energy_above_hull_meV_per_atom": 0, "cohesive_energy_eV_per_atom": 6.02, "band_gap_eV": 0.0, "states_at_fermi_level_per_eV_per_atom": 0.34, "unenhanced_sommerfeld_coefficient_mJ_per_K2_per_mol_of_atoms": 0.81, "density_g_per_cm3": 9.59, "volume_Å3_per_atom": 14.35, "magnetic_order": "none", "formation_energy_with_spin_orbit_eV_per_atom": -0.654, "band_gap_with_spin_orbit_eV": 0.0, "states_at_fermi_level_with_spin_orbit_per_eV_per_atom": 0.34, "dimensions_of_bonding": 3, "is_polar": false, "nearest_neighbours_Å": {"Ir–B": 2.12, "Rh–B": 2.2, "Sr–B": 3.05}, "neighbours": {"Sr": "8 B (2 at 3.05, 4 at 3.22 and 2 at 3.41 Å), 4 Ir at 3.13 Å, 6 Rh (2 at 3.20 and 4 at 3.30 Å) and 3 Sr (1 at 3.21 and 2 at 3.69 Å)", "Rh1": "4 B at 2.21 Å, 4 Rh at 2.88 Å and 4 Sr at 3.20 Å", "Rh2": "4 B at 2.20 Å, 4 Rh (2 at 2.77 and 2 at 2.88 Å), 2 Ir at 2.82 Å and 4 Sr at 3.30 Å", "Ir": "4 B at 2.12 Å, 2 Ir at 2.77 Å, 2 Rh at 2.82 Å and 4 Sr at 3.13 Å", "B": "2 Ir at 2.12 Å, 3 Rh (2 at 2.20 and 1 at 2.21 Å) and 3 Sr (1 at 3.05 and 2 at 3.22 Å)"}, "lowest_mixture_of_other_formulas": [{"formula": "SrRh3B2", "space_group": "P6/mmm", "share_of_atoms": 0.545, "formation_energy_eV_per_atom": -0.608, "structure_is_by_analogy": true}, {"formula": "SrIr2B2", "space_group": "Fddd", "share_of_atoms": 0.455, "formation_energy_eV_per_atom": -0.728, "structure_is_from": "the Materials Project"}], "energy_above_that_mixture_meV_per_atom": 0}, "structure": {"cell": {"a": 5.532, "b": 10.112, "c": 11.29}, "sites": [["Sr", "8i", 0, 0, 0.3579], ["Rh", "4a", 0, 0, 0], ["Rh", "8e", 0.25, 0.25, 0], ["Ir", "8f", 0.25, 0.25, 0.25], ["B", "16m", 0, 0.1629, 0.1304]], "relaxed_in": "r²SCAN", "before_relaxation": {"source": "a calculated one, made by putting other elements into a structure from the Materials Project or the Crystallography Open Database and relaxing it with the learned potential PET-OMat", "space_group": "Fmmm", "cell": {"a": 5.581, "b": 10.236, "c": 11.309}, "sites": [["Sr", "8i", 0, 0, 0.3558], ["Rh", "4a", 0, 0, 0], ["Rh", "8e", 0.25, 0.25, 0], ["Ir", "8f", 0.25, 0.25, 0.25], ["B", "16m", 0, 0.1653, 0.1286]]}}, "notes_on_the_results": {"notes": ["The formation energy is relative to fcc Sr (ferromagnetic in r²SCAN, unlike the real metal; the moments lower that metal by about 8 meV per Sr atom), fcc Rh, fcc Ir and α-rhombohedral B.", "No lower state came from starting with parallel spins."]}, "run_times": {"relaxation_and_ground_state": ["The learned potential PET-MAD, first guess at the structure, which DFT may not use (11 atoms): 12 s on 4 vCPUs (Intel Xeon).", "r²SCAN single point, 3 runs (11 atoms): from 6 s (240 k-points, light settings) to 17 s (4×4×4 k-mesh, spin-polarised) on 4 vCPUs (Intel Xeon), summing to 33 s.", "r²SCAN single point, 2 runs (11 atoms): 5 s (240 k-points, spin-polarised, light settings) and 12 s (640 k-points) on 16 vCPUs (AMD EPYC).", "r²SCAN relaxation (11 atoms, 256 k-points, 6 steps): 25 s on 4 vCPUs (Intel Xeon).", "r²SCAN single point with band energies (11 atoms, 7×7×7 k-mesh, bands at 258 k-points): 16 s on 4 vCPUs (AMD EPYC 9R45).", "r²SCAN single point with density of states (11 atoms, 162 k-points, 1,296-point k-mesh for the density of states): 39 s on 4 vCPUs (Intel Xeon Platinum 8124M).", "r²SCAN+SOC single point with density of states (11 atoms, 162 k-points, 1,296-point k-mesh for the density of states): 4 s on one H100 GPU.", "Together these used 13 vCPU-minutes and 4 s of an H100."]}}